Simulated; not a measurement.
{"formula": "Hf3Se4", "space_group": "C2/m", "property": "optical response and colour of a metal", "method": {"name": "r²SCAN", "program": "dft", "known_error": "In our tests on 21 metals, its reflectance near 633 nm missed the measured one by 4 percentage points in the median, but by 19 to 28 in copper, TiN and AuAl₂, and in an earlier test by 38 in VN."}, "notes": ["The spectrum is that of independent particles, without local fields or spin–orbit coupling. The free electrons' damping isn't calculated, but taken as 0.1 eV. The transitions between bands are smeared by 0.1 eV, and their lifetimes, which would smooth peaks and dips, are left out.", "A reflectance is a flat surface's at normal incidence, and the colour is that of its mirror reflection in daylight. They and ε are means over polarisations. The film is free-standing and has that mean ε, and the sunlight is AM1.5G. The sphere is far smaller than the wavelength, and a value for a range is a mean over photon energy. The dip is the lowest clear local minimum from 390 to 750 nm, and its place is only rough.", "The lowest plasmon is taken as the first energy at which ε₁ rises through zero with an ε₂ under 2, or under 5 if that zero is sharp. The strongest peak of energy loss can lie far higher."], "caution": "The crystal's structure or ground state is in some doubt; see the notes after the results.", "values": {"unscreened_plasma_energy_of_free_electrons_eV": 2.43, "least_unscreened_plasma_energy_over_polarisations_eV": 1.47, "polarisation_of_plasmon_and_onset": "in the direction in which the crystal conducts best", "lowest_plasmon_eV": 2.1, "interband_onset_eV": null, "width_of_clear_window_above_plasmon_eV": 0.0, "reflectance_percent": {"450 nm": 24, "550 nm": 24, "633 nm": 38, "650 nm": 43}, "permittivity_at_633_nm": {"ε1": 1.3, "ε2": 4.5}, "dip_in_reflectance": {"wavelength_nm": 480, "reflectance_percent": 22}, "interband_ε2": {"0.5 eV": 31, "0.75 eV": 29, "1 eV": 21, "1.25 eV": 18, "1.5 eV": 12, "2 eV": 4.3, "3 eV": 5.6, "5 eV": 7.7}, "colour_CIELAB": {"L*": 58, "a*": 11, "b*": 3, "C*": 11}, "sunlight_absorbed_by_an_opaque_piece_percent": 58, "daylight_through_a_10_nm_film_percent": 63, "width_of_hyperbolic_range_eV": 0.12, "absorption_of_a_small_sphere_in_water_um2_per_um3": {"400 to 700 nm": 16, "700 to 1350 nm": 8.1}, "mean_interband_ε2_from_800_to_2500_nm": 22}, "structure": {"cell": {"a": 14.399, "b": 3.634, "c": 6.675, "beta": 118.41}, "sites": [["Hf", "2a", 0, 0, 0], ["Hf", "4i", 0.2539, 0, 0.2029], ["Se", "4i", 0.1049, 0, 0.7653], ["Se", "4i", 0.3637, 0, 0.696]], "relaxed_in": "r²SCAN", "starting_structure": "a guess, made by putting other elements into another crystal's structure, and relaxing or resizing it with learned potentials"}, "ground_state": {"method": "r²SCAN", "program": "dft", "energy_above_hull_meV_per_atom": 76, "magnetic_order": "none"}, "notes_on_the_results": {"notes": ["The free electrons' plasma energy is 2.43 eV (2.9 at 4° from a, 2.7 along b and 1.5 nearly perpendicular to the ab plane). The plasmon is given for light polarised in the direction in which the crystal conducts best. That polarisation's ε₁ first rises through zero at 0.47 eV, but with an ε₂ of 31 that is too damped to count as a plasmon. The lowest zero that is sharp, or has little loss, is the plasmon at 2.10 eV.", "Up to 8 eV, the mean ε₂ of the transitions between bands has local peaks of 9.8 at 4.2 eV and 9.8 at 6.9 eV. For light polarised in the direction in which the crystal conducts best, the ε₂ of the transitions between bands is already over 1 at 0.3 eV, the lowest energy that is looked at, so no onset is given. It is over 1 at the plasmon, so no clear window, in which it would stay under 1, opens there.", "At 633 nm, by axis, ε is −3.6 + 3.8i at 4° from a, −0.55 + 4.0i along b and 8.1 + 5.6i nearly perpendicular to the ab plane. Depending on the polarisation, the reflectance runs from 29 to 55%, a contrast of 26 points.", "Between 0.5 and 5 eV, a small sphere of it in water absorbs with its most prominent peak at 1.96 eV, where its cross-section for each volume is 32 μm² per μm³ and ε is −3.5 + 3.8i for the polarisation that absorbs most. The sphere's plasmon needs ε₁ near −3.5 and a small ε₂.", "From 1.82 eV to 1.94 eV the crystal is hyperbolic: ε₁ is negative for one polarisation and positive for another, and in both larger in size than ε₂. The loss matters least at 1.88 eV, where ε is −6.0 + 5.3i along a and 7.8 + 5.6i perpendicular to the ab plane. Its lower end is set by the negative ε₁, and just beyond it ε is −7.6 + 7.6i along a. Its upper end is set by the negative ε₁, and just beyond it ε is −3.9 + 4.0i at 4° from a.", "The remaining notes are on the crystal's structure and ground state.", "Another structure of this formula, one built by analogy with a form of Ti₃Se₄, in space group P6_3/m, lies 34 meV per atom below the crystal."]}, "run_times": {"this_property": ["r²SCAN single point with independent-particle optics (7 atoms, 384 k-points, 59 empty bands, k·p interpolation between the k-points): 27 min on 16 vCPUs (AMD EPYC)."]}}